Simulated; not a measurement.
{"formula": "BaZn2O3", "space_group": "Immm", "property": "point defect", "of": {"defect": "F on O's site", "site": ["O", "2c", 0.5, 0.5, 0]}, "method": {"name": "HSE06 supercell at one k-point, with the atoms held where r²SCAN left them after a search in PBEsol, and corrected for its size", "program": "VASP 6.6.1, with our DFT code for the band gap and the permittivities, and pydefect 0.10.1 for the correction", "known_error": "Twenty donors' levels were 0.13 eV from measured ones on average, but the eight deeper than 0.1 eV were 0.3 off and the worst 1.2."}, "notes": ["Only the nearest neighbours are listed, so longer bonds may be left out.", "The remaining notes are on the crystal's structure and ground state.", "The gap of an oxide of Zn, Cd, In or tetravalent Sn in r²SCAN is often half the real one."], "caution": "Some of these results are doubtful; see the notes after them.", "values": {"host_band_gap_eV": 3.15, "stable_charges": [1, 0], "transition_levels": [{"charges": "+1/0", "above_valence_band_eV": 3.15, "below_conduction_band_eV": 0.0, "kind": "shallow donor"}]}, "structure": {"cell": {"a": 3.531, "b": 4.31, "c": 10.47}, "sites": [["Ba", "2a", 0, 0, 0], ["Zn", "4i", 0, 0, 0.3111], ["O", "2c", 0.5, 0.5, 0], ["O", "4j", 0.5, 0, 0.2146]], "relaxed_in": "r²SCAN", "starting_structure": "a calculated one from the Alexandria database"}, "ground_state": {"method": "r²SCAN", "program": "our DFT code", "energy_above_hull_meV_per_atom": 23, "magnetic_order": "none"}, "notes_on_the_results": {"notes": ["Charges from +1 to −1 were calculated, in a supercell of 54 atoms whose images lie 9.9 Å apart. There, at one mean-value k-point, away from Γ, VASP relaxed ten defect structures with PBEsol, and then, with r²SCAN, the best at each charge that the defect held. A relaxation stops, often at its first step in the second functional, once it is predicted to gain under 4 meV more in the first or 8 meV in the second, and that gain is counted. One that runs out of steps may have up to 50 meV left. The size correction (after Kumagai and Oba) uses a static permittivity of 16 to 39 by axis. Of two sites it is on the one that is lowest at a charge of +1, by 0.01 eV in PBEsol. Its other charges were started only there, and on another site its levels may differ.", "VASP then ran HSE06 on two of the defect's structures and on the perfect cell, with the atoms held. Those are the states that were stable in r²SCAN or might become so, and the hybrid hasn't tested any other charge. The valence-band top is the perfect cell's highest level, moved by r²SCAN's step from its k-point to the true top, and the gap of 3.2 eV is HSE06's by our DFT code.", "As the Fermi level rises through the gap, the defect's charge goes from +1 to 0. (+1/0) is shallow: no deeper state of its electron was found, and a hydrogen-like model with a calculated band mass of 0.32 free-electron masses binds it by under 0.01 eV. No negative state was found to be stable in the gap.", "Counting from the valence-band top, the study from r²SCAN's energies, in the same gap, has (+1/0) shallow, under 0.01 eV from the conduction-band bottom by a hydrogen-like model.", "At a charge of +1, it has 2 Zn at 2.14 Å and 4 Ba at 2.86 Å, where O had 2 Zn at 1.98 Å and 4 Ba at 2.79 Å.", "In HSE06 some of the charge is in a band at a charge of 0, so that state is left out.", "At a charge of −1 the extra electrons spread widely from each of the search's usual starting structures that settled in PBEsol, whose conduction band lies too low. So three distorted starting structures were relaxed again at a k-point where that band lies 0.47 eV higher. None gave a settled structure with those electrons localised in the gap. A DX centre isn't ruled out.", "These further numbers aren't settled. A state at a charge of 0 isn't counted, since some of the charge is in a band. If it is counted, then by HSE06's own states, at +1 and 0, (+1/0) lies 0.42 eV inside the conduction band. The energy of so spread an electron depends on the cell. At its one k-point, the perfect crystal's lowest empty level lies 0.81 eV above the conduction-band bottom, and the electron gains up to 0.18 eV by exchange with itself.", "A shallow level's depth isn't the hybrid's own, since the model takes its mass and permittivity from the study in r²SCAN. HSE06 often makes so wide a gap too narrow, by a few tenths of an eV or, in the widest, by over 2 eV, so levels may lie further from one edge or both than is given, and one just inside the true gap may be missed."]}, "run_times": {"this_property": ["Our DFT code, r²SCAN single point (6 atoms, 128 k-points): 3 s on 4 vCPUs (AMD EPYC 9R14).", "Our DFT code, HSE06 single point (6 atoms, 128 k-points): 16 s on 16 vCPUs (AMD EPYC).", "Our DFT code, r²SCAN single point with band energies (6 atoms, 243 k-points, bands at 4 k-points): 7 s on 4 vCPUs (Intel Xeon).", "Our DFT code, r²SCAN DFPT Γ-point phonons, permittivity and Born charges with their ground state (6 atoms, 200 k-points, further k-points of its own for the field's response): 15 s on 16 vCPUs (AMD EPYC).", "pydefect, finite-size charge corrections, 10 runs: 2 to 3 s each on 4 vCPUs (AMD EPYC), summing to 21 s.", "Its runs, timed or not, include those on the perfect crystal, and the semilocal search for the defect's structures."]}}